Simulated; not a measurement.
{"formula": "Am2AuP2O", "space_group": "C2/m", "property": "magnetic ground state among collinear orders", "method": {"name": "r²SCAN", "program": "dft", "known_error": "On compounds of Ce, Yb and the actinides in our tests, it told rightly whether a magnet has a net moment or is an antiferromagnet in 29 of 41, and gave moments to 30 of 43 that have no magnetic order."}, "notes": ["The moments are spins alone, and a site's is that within a sphere whose radius is about 0.4 of its atom's shortest bond.", "A label such as Am1 counts that element's sites, in the structure's order.", "The values with spin–orbit coupling rest on a further run, with no atom moved and the spins started along c. All the others leave it out.", "The polarisation is averaged over about 0.1 eV.", "Nearly all the compounds of Am from which the hull is built are copies of like elements' compounds, so a missing competing phase is likelier than usual.", "A partly filled 5f shell has several states in r²SCAN, and a calculation can end in one that is up to 0.1 eV per atom above the lowest, with another gap and another ranking of the magnetic orders. In our tests, r²SCAN's volumes for metals with moments on americium ran from 4 to 15% too large. In our tests against measurement, r²SCAN bound trivalent americium too weakly, by about 0.8 eV for each Am atom, and tetravalent by 0.4. So it can make americium divalent where it really isn't.", "The moments on americium are the spins alone, without the orbital moment. In trivalent americium, the usual kind, the orbital moment cancels the spin, so americium may really have no moment.", "The fillings of the 5f orbitals in these states weren't compared, so some of the difference between them may not be a coupling of the spins.", "DFT can miss strong correlation in the 5f bands of americium, so the real states at the Fermi level may be quite different.", "r²SCAN can give a metal moments that are too large, or that the real one lacks, and can choose the wrong order."], "caution": "Some of these results are doubtful; see the notes after them.", "structure": {"cell": {"a": 15.223, "b": 4.158, "c": 9.944, "beta": 131.12}, "sites": [["Am", "4i", 0.1343, 0, 0.3134], ["Am", "4i", 0.1789, 0, 0.734], ["Au", "4i", 0.4171, 0, 0.1333], ["P", "4i", 0.1476, 0, 0.0283], ["P", "4i", 0.4515, 0, 0.5447], ["O", "4i", 0.2729, 0, 0.6248]], "relaxed_in": "r²SCAN", "starting_structure": "a guess, made by putting other elements into another crystal's structure, with its cell estimated from like compounds, by learned potentials and a fit to DFT's volumes"}, "values": {"magnetic_order": "ferromagnetic", "kind_of_order_is_decided_in_this_method": true, "net_moment_μB_per_formula_unit": 12.24, "magnetisation_T": 1.2, "site_moments_μB": {"Am1": 5.59, "Am2": 5.56, "Au": -0.04, "P1": -0.16, "P2": -0.08, "O": -0.13}, "spin_polarisation_at_fermi_level_percent": 83, "with_spin_orbit": {"sizes_of_spin_moments_μB": {"Am": 5.36, "P": 0.11}, "net_spin_moment_μB_per_formula_unit": 11.92}, "without_it_on_the_same_k_points": {"sizes_of_spin_moments_μB": {"Am": 5.58, "P": 0.12}, "net_spin_moment_μB_per_formula_unit": 12.28}, "list_of_orders": [{"order": "parallel spins", "energy_meV_per_magnetic_atom": 0}, {"order": "spins opposed in none of the Am1–Am1 pairs at 3.65 Å, none of the Am2–Am2 pairs at 4.24 Å and all at 4.68 Å", "energy_meV_per_magnetic_atom": 26}, {"order": "spins opposed in none of the Am1–Am1 pairs at 3.65 Å, all of the Am2–Am2 pairs at 4.24 Å and none at 4.68 Å", "energy_meV_per_magnetic_atom": 35}, {"order": "spins opposed in all of the Am1–Am1 pairs at 3.65 Å, all of the Am2–Am2 pairs at 4.24 Å and none at 4.68 Å", "energy_meV_per_magnetic_atom": 46}]}, "ground_state": {"method": "r²SCAN", "program": "dft", "energy_above_hull_meV_per_atom": 0}, "notes_on_the_results": {"notes": ["By their coarse meshes of k-points, the list's energies can be several meV off.", "One compound that might be among its lowest competing phases, Am₁₇Au₃₆ (structure by analogy, space group P4/nmm, with 106 atoms in its primitive cell), went uncalculated, so the energy above the hull may be too low.", "This is the lowest state found from 24 collinear starts. The list's distances and energies, per Am, are from rougher runs with fewer k-points, on the structure relaxed from parallel spins. With the two compared states relaxed and with the full k-points, the best other state lies 24 meV per Am higher. The list leaves out further states, from +43 up."]}}